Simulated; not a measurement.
{"formula": "Cd2TeS", "space_group": "P-4m2", "property": "Seebeck coefficient against doping and temperature", "of": {"carriers": "electrons"}, "method": {"name": "Boltzmann equation at a constant relaxation time, on r²SCAN's bands with spin–orbit coupling and without rVV10", "program": "The DFT code and BoltzTraP2 26.3.1", "known_error": "In our tests on 18 doped crystals with gaps under 1 eV in r²SCAN, it missed 76 measured coefficients by 24 μV/K in the median, and nine in ten by under 100."}, "notes": ["BoltzTraP2 interpolated the bands from 139 k-points that symmetry leaves distinct, and misses further points near the edges by about 1 meV.", "Each mass is that of one parabolic band with as many electrons and the same conductivity or Seebeck coefficient. Those are of the electrons alone, and count the undoped crystal's own among them.", "The values without an axis are for grains of all orientations side by side.", "While one sign of carrier conducts, the coefficient depends on how the relaxation time changes with energy, and not on its length. The second set of values has scattering in proportion to the density of states, which in doped crystals missed measurements by more, nearly always falling short, and sometimes had the wrong sign.", "The highest power factor is sought among the dopings of 10¹⁷ to 10²¹ per cm³ that give the coefficient the carriers' own sign, and leave the Fermi level within 0.5 eV of the gap.", "Doping only moves the Fermi level in the static crystal's bands, which is crude at 10²¹ per cm³. Phonon drag and polarons are left out, and whether the crystal can be so doped or so heated isn't calculated.", "The remaining notes are on the crystal's structure and ground state.", "Without spin–orbit coupling, a narrow gap in r²SCAN+rVV10 of a compound of Sb, Te, Hg or Tl can be too wide as well as too narrow.", "With spin–orbit coupling a gap in r²SCAN+rVV10 is usually too narrow, so it needn't be nearer the real one than the gap without."], "caution": "Some of these results are doubtful; see the notes after them.", "structure": {"cell": {"a": 4.388, "c": 6.136}, "sites": [["Cd", "2g", 0, 0.5, 0.2806], ["Te", "1a", 0, 0, 0], ["S", "1c", 0.5, 0.5, 0.5]], "relaxed_in": "r²SCAN+rVV10", "starting_structure": "a calculated one from the Open Quantum Materials Database"}, "values": {"net_doping_per_cm3": [1e+18, 1e+19, 1e+20, 1e+21], "seebeck_coefficient_microvolt_per_K": {"300 K": [-222, -78, -24, null], "600 K": [-315, -142, -48, null], "900 K": [-366, -192, -71, null]}, "seebeck_coefficient_with_scattering_by_density_of_states_microvolt_per_K": {"300 K": [-169, -40, -4, null], "600 K": [-253, -86, -10, null], "900 K": [-304, -126, -18, null]}, "seebeck_coefficient_by_axis_microvolt_per_K": {"a": {"300 K": [-222, -77, -24, null], "600 K": [-314, -141, -47, null], "900 K": [-363, -191, -71, null]}, "c": {"300 K": [-224, -79, -24, null], "600 K": [-317, -144, -49, null], "900 K": [-371, -194, -73, null]}}, "conductivity_over_relaxation_time_1e18_per_ohm_m_s": {"300 K": [0.22, 1.9, 12, null], "600 K": [0.2, 1.8, 12, null], "900 K": [0.18, 1.6, 12, null]}, "conductivity_over_relaxation_time_by_axis_1e18_per_ohm_m_s": {"a": {"300 K": [0.22, 1.9, 12, null], "600 K": [0.19, 1.7, 11, null], "900 K": [0.18, 1.6, 11, null]}, "c": {"300 K": [0.23, 2.0, 13, null], "600 K": [0.2, 1.9, 13, null], "900 K": [0.19, 1.7, 13, null]}}, "undoped_seebeck_coefficient_microvolt_per_K": {"600 K": -442, "900 K": -304}, "undoped_seebeck_coefficient_with_scattering_by_density_of_states_microvolt_per_K": {"600 K": -650, "900 K": -439}, "undoped_seebeck_coefficient_by_axis_microvolt_per_K": {"a": {"600 K": -384, "900 K": -259}, "c": {"600 K": -566, "900 K": -396}}, "undoped_conductivity_over_relaxation_time_1e18_per_ohm_m_s": {"600 K": 0.0015, "900 K": 0.037}, "undoped_conductivity_over_relaxation_time_by_axis_1e18_per_ohm_m_s": {"a": {"600 K": 0.0015, "900 K": 0.037}, "c": {"600 K": 0.0014, "900 K": 0.036}}, "undoped_carriers_of_each_sign_per_cm3": {"600 K": 6300000000000000.0, "900 K": 1.7e+17}, "fermi_level_above_the_conduction_band_bottom_eV": {"300 K": [0.01, 0.13, 0.46, null], "600 K": [-0.05, 0.11, 0.45, null], "900 K": [-0.14, 0.07, 0.44, null]}, "conductivity_mass_in_electron_masses": {"300 K": [0.13, 0.15, 0.23, null], "600 K": [0.14, 0.16, 0.24, null], "900 K": [0.16, 0.17, 0.24, null]}, "seebeck_mass_in_electron_masses": {"300 K": [0.12, 0.13, 0.17, null], "600 K": [0.12, 0.13, 0.17, null], "900 K": [0.13, 0.14, 0.18, null]}, "highest_power_factor_over_relaxation_time_1e10_W_per_m_K2_s": {"300 K": 1.3, "600 K": 3.6, "900 K": 6.6}, "doping_at_that_power_factor_per_cm3": {"300 K": 3e+18, "600 K": 1e+19, "900 K": 3e+19}, "seebeck_coefficient_at_that_power_factor_microvolt_per_K": {"300 K": -137, "600 K": -135, "900 K": -130}, "gap_of_these_bands_eV": 0.76}, "ground_state": {"method": "r²SCAN+rVV10", "program": "dft", "energy_above_hull_meV_per_atom": 39, "magnetic_order": "none"}, "notes_on_the_results": {"notes": ["The bands have a gap of 0.76 eV, against a gap of 0.96 eV without spin–orbit coupling.", "Within 0.3 eV of their bottom, the conduction bands have minima at Γ (one valley).", "The undoped values hang on the gap, and the coefficient above all on the assumption that electrons and holes have the same relaxation time. At 600 K they hold only for a perfect crystal, since a real one's defects can outnumber so few carriers. At 300 K the gap is too wide for the sums to give them.", "A null Seebeck coefficient at one doping is where the Fermi level would lie over 0.5 eV beyond the gap, which wasn't calculated.", "The remaining notes are on the crystal's structure and ground state.", "Another structure of this formula, one from Alexandria in space group I-42d, lies 19 meV per atom below the crystal."]}, "run_times": {"this_property": ["r²SCAN single point, 2 runs (4 atoms): 5 s (72 k-points) and 9 s (300 k-points) on 4 vCPUs (AMD EPYC).", "r²SCAN single point with band energies, 2 runs (4 atoms, 245 k-points): 7 s (bands at 3 k-points) and 11 s (bands at 100 k-points) on 4 vCPUs (AMD EPYC).", "r²SCAN+SOC single point with band energies, 3 runs (4 atoms, 150 k-points): from 14 s (bands at 17 k-points) to 20 s (bands at 42 k-points) on 4 vCPUs (AMD EPYC), summing to 50 s.", "r²SCAN+SOC single point with band energies (4 atoms, 150 k-points, bands at 76 k-points): 12 s on 16 vCPUs (AMD EPYC).", "BoltzTraP2, band interpolation and Boltzmann transport (4 atoms, 8 bands, 139 irreducible k-points): 11 s on 4 vCPUs (AMD EPYC).", "BoltzTraP2, band interpolation and search for valleys (4 atoms, 8 bands, 139 irreducible k-points): 10 s on 4 vCPUs (AMD EPYC).", "Together these used 10 vCPU-minutes."]}}